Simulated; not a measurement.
{"formula": "Sr2ZnSi2O7", "space_group": "P-42_1m", "property": "point defect", "of": {"defect": "Zn on Sr's site"}, "method": {"name": "r²SCAN supercell at one k-point, searched from several starting structures in PBEsol, corrected for its size, and set against HSE06's band edges", "program": "VASP 6.6.1, with our DFT code for the band edges and the permittivity, and pydefect 0.10.1 for the correction", "known_error": "This sort of defect wasn't checked systematically, but donors' levels deeper than 0.1 eV were 0.4 eV from measured ones on average, and anion vacancies' 0.6 eV, and localised holes were up to 0.8 eV too deep; formation energies were 0.5 eV off for Schottky and Frenkel pairs, nearly all in halides, and a like calculation of neutral oxygen vacancies was 0.8 eV off."}, "notes": ["Charges from +2 to −2 were calculated, in a supercell of 48 atoms whose images lie 9.5 Å apart. There, at one mean-value k-point, away from Γ, VASP relaxed 20 defect structures with PBEsol, and then, with r²SCAN, the best at each charge that the defect held. A relaxation stops, often at its first step in the second functional, once it is predicted to gain under 4 meV more in the first or 8 meV in the second, and that gain is counted. One that runs out of steps may have up to 50 meV left. The size correction (after Kumagai and Oba) uses a static permittivity of 6.9 to 8.8 by axis.", "An electron that might trap itself beside it wasn't sought. Only the nearest neighbours are listed, so longer bonds may be left out. HSE06 often makes so wide a gap too narrow, by a few tenths of an eV or, in the widest, by over 2 eV, so levels may lie further from one edge or both than is given, and one just inside the true gap may be missed. The edges' error also passes into the formation energies of charged states, and of those with a shallow or localised carrier.", "The remaining notes are on the crystal's structure and ground state.", "The gap in r²SCAN is typically 20 to 30% too narrow, by our tests."], "caution": "Some of these results are doubtful; see the notes after them.", "values": {"host_band_gap_eV": 5.81, "stable_charges": [1, 0, -1, -2], "transition_levels": [{"charges": "+1/0", "above_valence_band_eV": 0.93, "below_conduction_band_eV": 4.89, "kind": "hole localised at the defect"}, {"charges": "0/-1", "above_valence_band_eV": 4.78, "below_conduction_band_eV": 1.04}, {"charges": "-1/-2", "above_valence_band_eV": 5.12, "below_conduction_band_eV": 0.69}], "formation_energy_with_fermi_level_at_valence_band_top_eV": {"+1": 0.43, "0": 1.36, "-1": 6.13, "-2": 11.26}, "formation_energy_with_fermi_level_in_mid_gap_eV": 1.36, "growth_for_these_energies": {"favours_the_defect": "most", "chemical_potentials_from_elements_at_0_K_eV": {"Zn": 0.0, "Sr": -3.98}, "in_equilibrium_with": ["solid SiO₂ from the Materials Project", "solid Zn₂SiO₄ from the Materials Project"]}, "opposite_growth": {"chemical_potentials_from_elements_at_0_K_eV": {"Zn": -2.44, "Sr": -5.62}, "in_equilibrium_with": ["solid SrSiO₃ from the Materials Project", "solid Sr₂SiO₄ from the Materials Project"], "adds_to_formation_energy_eV": 0.8}, "unpaired_electrons": {"+1": 1, "0": 0, "-1": 1, "-2": 0}, "capture_of_a_carrier": {"charge_before": -1, "captures": "hole", "zero_phonon_line_eV": 4.78, "relaxation_energy_eV": 1.76, "mean_phonon_energy_meV": 41, "huang_rhys_factor": null, "classical_barrier_to_nonradiative_capture_eV": 1.3, "emission_peak_if_radiative_eV": 3.02, "emission_width_at_300_K_eV": 0.78}}, "structure": {"cell": {"a": 8.002, "c": 5.169}, "sites": [["Sr", "4e", 0.1655, 0.6655, 0.4931], ["Zn", "2a", 0, 0, 0], ["Si", "4e", 0.3613, 0.8613, 0.0529], ["O", "2c", 0, 0.5, 0.8393], ["O", "4e", 0.3603, 0.8603, 0.7432], ["O", "8f", 0.0799, 0.1903, 0.8012]], "relaxed_in": "r²SCAN", "starting_structure": "a calculated one from the Materials Project"}, "ground_state": {"method": "r²SCAN", "program": "our DFT code", "energy_above_hull_meV_per_atom": 0, "magnetic_order": "none"}, "notes_on_the_results": {"notes": ["Aligned by the mean electrostatic potential, HSE06's valence-band top lies 0.91 eV below r²SCAN's, and its conduction-band bottom 0.31 eV above r²SCAN's, whose gap is 4.59 eV with the supercell's settings. Unless it is said below, a deep level stays put while those edges move, so its depth changes by that edge's shift.", "At the level (+1/0) the hole is localised on and around one Zn (one with 4 O neighbours). Its energy is taken from the orbital that it empties, in the distorted cell with that orbital filled, since r²SCAN would spread it out, and moves with the valence-band top from r²SCAN to HSE06. In our tests holes that spread this far over their neighbours came out 0.2 to 0.3 eV too deep in a cell of the usual size.", "At a charge of 0, it has 5 O at 1.97 to 2.71 Å, where Sr had 8 O at 2.55 to 2.78 Å (of which 3 O are now 3.28 to 3.98 Å away), and lies 1.1 Å off the site. At a charge of −1, with one unpaired electron and 63% of the atoms' spin on one Zn, it has 3 O at 2.07 to 2.26 Å, where Sr had 8 O at 2.55 to 2.78 Å (of which 5 O are now 2.97 to 3.49 Å away), and lies 0.6 Å off the site. At a charge of −2, it has 6 O at 2.65 to 3.12 Å and 1 Si at 3.09 Å, where Sr had 8 O at 2.55 to 2.78 Å and 1 Si at 3.18 Å (of which 2 O are now 3.27 Å away). At a charge of +1 the defect has the localised hole. 39% of its orbital is on one Zn, with 51% in all on four O nearby. The Zn's 4 bonds to O, of 1.91 to 1.96 Å, shorten by 0.08 Å.", "At a charge of −1 the defect can capture a hole from the valence-band top, which frees 4.78 eV. The atoms then move, by 9.7 amu^½ Å in mass-weighted distance, and give 1.76 eV to phonons, so the emission peaks at 3.02 eV. Of that relaxation, 0.51 eV is the correction for the cell's size, mostly for the ions' polarisation beyond it. The motion and its forces are only those within the cell. By the forces that set off that motion, the phonons' mean energy is 41 meV, and so the Huang–Rhys factor is 43. That makes the band 0.63 eV wide at half its height in the cold, and 0.78 eV at 300 K. The two states' parabolas cross 1.3 eV up, which is the classical barrier to capture without light. Any error in HSE06's gap passes into these energies. Stiff modes rule the phonons' mean energy, and far softer ones the atoms' motion, so that Huang–Rhys factor can't be trusted. The hole is taken from its band's edge, though by this method it first traps itself in this crystal, by 0.59 eV, which would lower the zero-phonon line by as much. In our tests in GaN, this method's emission peaks were 0.15 to 0.9 eV too low.", "By this method a hole also traps itself in the perfect crystal, by 0.59 eV, so no more than the rest of its depth binds it to the defect.", "With the Fermi level at the valence-band top, the formation energy is 1.99 eV at a charge of +2. By these runs that charge is never stable, and in a larger cell the defect may not keep it.", "O₂ is taken as no richer than at 1000 K and 1 bar, and all else is at 0 K. With the Fermi level less than 0.18 eV below the conduction-band bottom its energy is below zero, so it would form until it had pushed the Fermi level back."]}, "run_times": {"this_property": ["Our DFT code, r²SCAN single point (24 atoms, 24 k-points): 7 s on 4 vCPUs (AMD EPYC 9R45).", "Our DFT code, HSE06 single point (24 atoms, 16 k-points): 37 s on 16 vCPUs (Intel Xeon).", "Our DFT code, r²SCAN single point with band energies (24 atoms, 54 k-points, bands at 4 k-points): 20 s on 4 vCPUs (Intel Xeon).", "Our DFT code, r²SCAN DFPT Γ-point phonons, permittivity and Born charges with their ground state (24 atoms, 24 k-points, further k-points of its own for the field's response): 2.5 min on 4 vCPUs (Intel Xeon 6975P-C).", "pydefect, finite-size charge corrections, 27 runs: 2 to 3 s each on 4 vCPUs (AMD EPYC), summing to 57 s.", "Its runs, timed or not, include those on the perfect crystal, and any on an element, but not those behind its hull of competing phases."]}}